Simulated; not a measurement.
{"formula": "Cs8Fe2O7", "space_group": "P2_1/c", "property": "band gap and magnetic moments under pressure", "method": {"name": "r²SCAN+U (U = 2.5 eV on Fe), from cells of slightly less and more volume with the shape and atoms relaxed, at 0 K", "program": "dft", "known_error": "In our tests of r²SCAN on nine mostly stiff crystals without moments, the gap's dE/d ln V was on average 1.0 eV from the measured one and its dE/dP 7 meV per GPa, though a soft crystal's error per GPa can be many times that, and those tests say nothing of a magnet's slopes."}, "notes": ["The remaining notes are on the crystal's structure and ground state.", "In our tests on oxides, the gap in r²SCAN with a U missed measured ones by 0.5 eV on average, and was about as often too wide as too narrow.", "r²SCAN+U can choose the wrong magnetic order, or give one to a crystal that really has none."], "values": {"gap_slope_with_pressure_meV_per_GPa": 142, "gap_slope_with_log_volume_eV": -4.4, "least_direct_gap_slope_with_log_volume_eV": -4.64, "log_moment_slope_with_log_volume": 0.04, "hydrostatic_bulk_modulus_GPa": 31.1}, "structure": {"cell": {"a": 7.4, "b": 17.992, "c": 7.223, "beta": 119.13}, "sites": [["Cs", "4e", 0.2172, 0.1923, 0.7628], ["Cs", "4e", 0.2298, 0.5074, 0.2674], ["Cs", "4e", 0.246, 0.7142, 0.2905], ["Cs", "4e", 0.3627, 0.0837, 0.3555], ["Fe", "4e", 0.1371, 0.594, 0.6367], ["O", "2a", 0, 0, 0], ["O", "4e", 0.0296, 0.1729, 0.0419], ["O", "4e", 0.1496, 0.6047, 0.904], ["O", "4e", 0.4033, 0.5974, 0.6613]], "relaxed_in": "r²SCAN+U (U = 2.5 eV on Fe)", "starting_structure": "a calculated one from the Materials Project"}, "ground_state": {"method": "r²SCAN+U", "program": "dft", "energy_above_hull_meV_per_atom": 0, "band_gap_eV": 2.25, "magnetic_order": "antiferromagnetic"}, "notes_on_the_results": {"notes": ["With 2% less and more volume (steps of 0.02 in ln V), and the shape and atoms relaxed, in the same magnetic order, the pressure changes by +0.67 and −0.58 GPa, which is a bulk modulus of 31.1 GPa. Each 1% of volume changes a by 0.45%, b by 0.28% and c by 0.38%, and the angles too.", "The r²SCAN+U gap changes by +89 meV when squeezed and by −87 meV when stretched, so dE/d ln V is −4.40 eV and dE/dP is 141.6 meV per GPa.", "The least direct gap changes by +94 meV when squeezed and by −91 meV when stretched, so its dE/d ln V is −4.64 eV and its dE/dP is 149.2 meV per GPa.", "The integral of the spin density's size, which is 0.58 μB per atom, changes by −0.08% when squeezed and by +0.07% when stretched, so d ln m/d ln V is 0.04."]}, "run_times": {"this_property": ["r²SCAN+U relaxation in a fixed cell, 7 runs (34 atoms, 60 k-points, spin-polarised): from 86 s (1 step) to 3.5 min (5 steps) on 16 vCPUs (AMD EPYC), summing to 19 min.", "r²SCAN+U single point with band energies, 3 runs (34 atoms, 60 k-points, bands at 41 k-points, spin-polarised): 1.9 to 2.2 min each on 16 vCPUs (AMD EPYC), summing to 6.1 min.", "Together these used 6.6 vCPU-hours."]}}